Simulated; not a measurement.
{"formula": "Fe5Ga2B2", "space_group": "Cmce", "property": "magnetic ground state among collinear orders", "method": {"name": "r²SCAN", "program": "dft", "known_error": "On metals of V to Ni other than oxides and halides in our tests, it told rightly whether a magnet has a net moment or is an antiferromagnet in 82 of 96, made strong magnets' net moments 14% too large on average, and gave moments to 13 of 22 that have no magnetic order. Its competing phases and elements may have used any of our builds. Put on one zero, their energies agreed within 0.13 meV per atom in nine of ten, but about one magnetic run in fifty ended in another state."}, "notes": ["The moments are spins alone, and a site's is that within a sphere whose radius is about 0.4 of its atom's shortest bond.", "A label such as Fe1 counts that element's sites, in the structure's order.", "r²SCAN puts the magnetic metals Cr, Fe and Co too low in energy beside many of their compounds, so one that has been made can seem unstable, most of all where that element is among its competing phases.", "Plain r²SCAN's moments in the antiferromagnetic metals that we tested were about right where the measured ones are large, but 1 to 2 μB too high where those are about 2 μB or less. Plain r²SCAN also gives moments, small or large, to many metals that have no magnetic order."], "caution": "Some of these results are doubtful; see the notes after them.", "structure": {"cell": {"a": 12.871, "b": 5.538, "c": 5.473}, "sites": [["Fe", "4a", 0, 0, 0], ["Fe", "16g", 0.1067, 0.173, 0.3228], ["Ga", "8d", 0.2272, 0, 0], ["B", "8f", 0, 0.1168, 0.6145]], "relaxed_in": "r²SCAN", "starting_structure": "a calculated one from the Alexandria database"}, "values": {"magnetic_order": "antiferromagnetic", "kind_of_order_is_decided_in_this_method": true, "net_moment_μB_per_formula_unit": 0.0, "site_moments_μB": {"Fe1": [2.54, -2.54], "Fe2": [2.22, -2.22], "B": [0.12, -0.12]}, "list_of_orders": [{"order": "parallel spins", "energy_meV_per_magnetic_atom": 0}, {"order": "the ground state's order (spins opposed in none of the Fe1–Fe2 pairs at 2.43 Å, none of the Fe2–Fe2 pairs at 2.76 Å and all at 3.68 Å)", "energy_meV_per_magnetic_atom": 0.6}, {"order": "spins opposed in 1/8 of the Fe1–Fe2 pairs at 2.43 Å, 1/4 of the Fe2–Fe2 pairs at 2.76 Å and 1/4 at 3.68 Å", "energy_meV_per_magnetic_atom": 45}, {"order": "spins opposed in all of the Fe1–Fe2 pairs at 2.43 Å, none of the Fe2–Fe2 pairs at 2.76 Å and none at 3.68 Å", "energy_meV_per_magnetic_atom": 141}]}, "ground_state": {"method": "r²SCAN", "program": "dft", "energy_above_hull_meV_per_atom": 74}, "notes_on_the_results": {"notes": ["By their coarse meshes of k-points, the list's energies can be several meV off.", "Spins are parallel out to 2.88 Å, and opposed in all of the Fe2–Fe2 pairs at 3.77 Å and in none at 3.87 Å. The spins form (100) layers 1.4 to 3.7 Å apart, three up and three down.", "This is the lowest state found from 87 collinear starts. The list's distances and energies, per Fe, are from rougher runs with fewer k-points, on the structure relaxed from parallel spins. With the two compared states relaxed and with the full k-points, this state lies 4.5 meV per Fe below parallel spins. The list leaves out further states, from +67 up."]}}